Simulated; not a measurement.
{"formula": "NaNiZr2F11", "space_group": "C2/m", "property": "electric field gradients and quadrupole couplings", "method": {"name": "r²SCAN+U (U = 2.4 eV on Ni)", "program": "our DFT code", "known_error": "In our tests on 74 crystals, none a known magnet or with a U, 83 quadrupole couplings lay typically 10% from the measured ones, but small ones can be far off, and in four salts with nearly degenerate d orbitals Fe's Mössbauer splittings were mostly 1.6 to 3 times too large."}, "notes": ["The gradients are for atoms at rest. Vzz is the tensor's principal value of largest size. A coupling is the size of eQVzz/h, for the isotope's tabulated quadrupole moment Q (Stone, IAEA, INDC(NDS)-0833, 2021). A site's number counts its element's sites in the structure's order.", "The gradient at Ni is less sure than the known error says. In our repeats of gradients over 0.3 × 10²¹ V/m² that passed our other checks, our DFT code's and VASP's sizes differed by over a quarter at 17 of 48 sites of Ni and 12 of 44 of Ir, against 4% of all others.", "The gradients are those of the magnetic state, whose order, uneven filling of the orbitals or slight distortion can give a site a gradient or an asymmetry that the structure's symmetry forbids. Where it makes a site's atoms differ, the largest is given. An NQR line leaves out the hyperfine field of that order, which would split it.", "The remaining notes are on the crystal's structure and ground state.", "In our tests on five chlorides and bromides, the gap in r²SCAN with a U was up to 1.5 eV too narrow. We have tested no fluoride, whose gap may be several eV too narrow.", "r²SCAN+U can choose the wrong magnetic order, or give one to a crystal that really has none."], "structure": {"cell": {"a": 9.087, "b": 6.686, "c": 7.756, "beta": 116.34}, "sites": [["Na", "2a", 0, 0, 0], ["Ni", "2c", 0, 0, 0.5], ["Zr", "4i", 0.4926, 0, 0.7631], ["F", "2d", 0, 0.5, 0.5], ["F", "4g", 0, 0.3271, 0], ["F", "4i", 0.2443, 0, 0.6497], ["F", "4i", 0.2677, 0, 0.1076], ["F", "8j", 0.0174, 0.203, 0.3145]], "relaxed_in": "r²SCAN+U (U = 2.4 eV on Ni)", "starting_structure": "a measured one from the Crystallography Open Database"}, "values": {"sites": {"Na": {"Vzz_1e21_V_per_m2": 1.87, "asymmetry": 0.07, "Vzz_axis": "at 90° to its shortest bond (to F)", "isotope": "23Na", "quadrupole_coupling_size_MHz": 4.69, "highest_NQR_line_MHz": 2.35}, "Ni": {"Vzz_1e21_V_per_m2": -0.93, "asymmetry": 0.19, "isotope": "61Ni", "quadrupole_coupling_size_MHz": 3.66, "highest_NQR_line_MHz": 1.84}, "Zr": {"Vzz_1e21_V_per_m2": -5.83, "asymmetry": 0.8, "isotope": "91Zr", "quadrupole_coupling_size_MHz": 24.8, "highest_NQR_line_MHz": 6.79}, "F1": {"Vzz_1e21_V_per_m2": 9.07, "asymmetry": 0.69}, "F2": {"Vzz_1e21_V_per_m2": 5.08, "asymmetry": 0.26}, "F3": {"Vzz_1e21_V_per_m2": 7.77, "asymmetry": 0.11}, "F4": {"Vzz_1e21_V_per_m2": 2.64, "asymmetry": 0.1}, "F5": {"Vzz_1e21_V_per_m2": 8.57, "asymmetry": 0.07}}}, "ground_state": {"method": "r²SCAN+U", "program": "our DFT code", "energy_above_hull_meV_per_atom": 8, "magnetic_order": "antiferromagnetic"}, "run_times": {"this_property": ["Our DFT code, r²SCAN+U single point with electric field gradients (30 atoms, 120 k-points, spin-polarised): 98 s on 16 vCPUs (AMD EPYC)."]}}